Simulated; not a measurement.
{"material": "amorphous Si₇₀P₂₀Al₅Ge₅ oxide", "family": "silicate glasses and oxynitrides", "design": {"base": "Si", "second": "Ge", "second_percent": 5, "third": "Al", "third_percent": 5, "fourth": "P", "fourth_percent": 20, "nitrogen": 0}, "nominal_atomic_percent": {"Al": 1.63, "Ge": 1.63, "O": 67.48, "P": 6.5, "Si": 22.76}, "method": "One cell of this glass, which learned potentials quenched from the melt and DFT then relaxed. One cell's values scatter about the glass's. Springs kept the hot anions from pairing. So fast a quench leaves more disorder than a real glass has, and the composition may really crystallise or unmix. VASP then calculated the cells in r²SCAN+rVV10 at one k-point, without spin. A cell counts as relaxed if no force is over 0.15 eV/Å. A learned potential proposes how the ions follow a strain or a field, and directions in which it slides are pinned. That can leave one cell's modulus a fifth too high. The moduli are Voigt's averages, an upper bound. Neighbours are counted within 1.32 times the cation's usual distance to its three nearest anions, and their means are over the cations. The mean bond length averages each kind of bond's median. The formation energy is from the elements' crystals and molecules, whose runs had their own cutoff and k-meshes, with no correction. The electrons' responses are plain r²SCAN's. The spectrum is of independent electrons on a finer mesh, with the empty bands raised by HSE06's shift. Tauc's line is fitted where α is 30,000 to 200,000 per cm, and no gap is given where it ends well below the cells' lowest transitions. The index is at 633 nm, from ε∞ in a finite field, with that spectrum's dispersion.", "check_against_measurements": {"summary": "Against measurements on dense films and bulk glasses of oxides and oxynitrides, this method's mean error, and its root-mean-square error in a change, were: density 1% low and 5% (45 cases); Young's modulus 18% low and 21% (29 cases); index 1% high and 3% (34 cases); dielectric constant κ 3% low and 37% (76 cases); Tauc gap 13% low and 23% (31 cases, and 1 with no value). Over amorphous materials of all sorts, they were 1% high and 2% for 50 bond lengths, and 1% high and 13% for 53 coordination numbers. No formation energy or thermal conductivity was compared.", "properties": {"density": {"bar": "met", "least_change_taken_as_resolved": "12%"}, "Young's modulus": {"bar": "missed, with an error in a change of 21% (23% among films), against a bar of 11% and 64% for predicting no change", "least_change_taken_as_resolved": "26%"}, "refractive index": {"bar": "missed, with an error in a change of 4.1% among films, against a bar of 3.5% and 19% for predicting no change", "least_change_taken_as_resolved": "7%"}, "dielectric constant κ": {"bar": "missed, with an error in a change of 37% (45% among films), against a bar of 15% and 90% for predicting no change", "least_change_taken_as_resolved": "57%"}, "Tauc gap": {"bar": "missed, with an error in a change of 23%, against a bar of 9% and 39% for predicting no change", "least_change_taken_as_resolved": "26%"}, "mean bond length": {"bar": "missed, with an error in a change of 2.7% among films, against a bar of 2% and 22% for predicting no change", "least_change_taken_as_resolved": "4%"}, "mean coordination number": {"bar": "missed, with an error in a change of 13% (15% among films), against a bar of 10% and 69% for predicting no change", "least_change_taken_as_resolved": "17%"}}}, "atoms_in_the_cell": {"Al": 2, "Ge": 2, "O": 68, "P": 6, "Si": 23}, "density_g_per_cm3": 2.459, "youngs_modulus_gpa": 68.335, "mean_coordination": 4.0, "mean_bond_length_angstrom": 1.619, "formation_energy_ev_per_atom": -2.795, "static_dielectric_constant": 4.137, "refractive_index": 1.498, "tauc_gap_ev": 7.022, "bulk_modulus_gpa": 41.031, "shear_modulus_gpa": 27.951, "electronic_dielectric_constant": 2.22, "hse06_gap_between_levels_at_gamma_ev": 6.178, "failures": [], "structure_from_the_learned_potential": {"cubic_cell_side_angstrom": 11.281, "positions_angstrom": {"Al": [[8.957, 9.922, 9.039], [4.845, 1.235, 0.612]], "Ge": [[2.382, 8.059, 7.391], [1.796, 3.969, 9.997]], "O": [[9.854, 7.09, 3.132], [11.118, 8.71, 4.917], [9.22, 4.348, 7.465], [6.761, 5.237, 7.639], [10.519, 1.332, 3.749], [5.241, 6.918, 9.005], [2.118, 9.926, 4.635], [9.917, 2.128, 6.19], [1.056, 10.979, 10.921], [1.016, 3.134, 3.094], [4.424, 5.49, 0.295], [3.06, 0.992, 0.577], [8.475, 6.096, 9.378], [4.814, 5.592, 2.765], [8.842, 8.602, 10.159], [1.526, 5.557, 10.586], [5.332, 0.476, 2.093], [5.542, 0.433, 7.823], [9.487, 9.675, 3.122], [7.666, 11.04, 9.263], [6.864, 5.641, 4.295], [4.495, 10.228, 3.934], [2.876, 0.933, 3.801], [10.389, 2.433, 1.415], [1.101, 1.147, 8.849], [0.06, 11.227, 5.787], [5.552, 1.399, 5.341], [10.873, 7.017, 9.53], [5.455, 9.187, 1.842], [2.504, 4.248, 5.915], [5.734, 4.396, 9.882], [2.192, 7.474, 8.994], [4.104, 6.225, 5.091], [7.386, 2.945, 6.2], [5.21, 3.03, 0.689], [9.149, 4.292, 4.815], [5.113, 3.893, 4.946], [5.463, 0.653, 10.44], [3.789, 2.294, 7.202], [1.761, 3.778, 8.295], [0.888, 2.942, 11.089], [9.512, 6.647, 0.506], [4.033, 8.514, 7.242], [3.012, 7.368, 1.777], [10.613, 10.565, 9.216], [10.417, 1.307, 10.521], [3.615, 11.206, 6.054], [1.21, 8.054, 0.021], [6.929, 10.532, 3.438], [3.454, 3.486, 10.367], [0.626, 8.56, 2.469], [6.578, 8.307, 7.205], [9.009, 9.369, 7.399], [5.435, 9.555, 9.267], [9.784, 3.799, 10.618], [1.866, 6.821, 6.286], [7.991, 8.729, 5.054], [8.587, 4.972, 2.326], [7.147, 3.091, 3.63], [4.141, 4.826, 7.867], [2.52, 4.752, 1.766], [11.224, 5.245, 1.955], [1.282, 9.36, 7.09], [8.68, 6.821, 6.782], [1.634, 5.648, 3.98], [0.95, 0.649, 1.901], [8.754, 0.018, 5.08], [2.463, 9.975, 1.362]], "P": [[0.193, 0.401, 9.708], [3.258, 11.011, 4.539], [5.555, 10.361, 2.698], [10.598, 2.738, 11.177], [4.729, 4.08, 11.001], [1.931, 0.062, 0.871]], "Si": [[10.582, 8.496, 3.4], [3.08, 3.722, 7.319], [9.392, 7.126, 10.238], [9.783, 5.995, 1.935], [7.956, 4.533, 3.733], [8.094, 8.334, 6.63], [8.942, 3.415, 6.187], [5.253, 5.381, 4.305], [3.663, 5.887, 1.708], [8.333, 5.654, 7.84], [1.091, 7.032, 10.062], [0.132, 1.903, 2.587], [2.549, 5.747, 5.319], [1.229, 4.692, 2.738], [8.282, 10.04, 4.173], [6.076, 11.074, 9.245], [10.127, 0.845, 5.241], [1.835, 8.431, 1.434], [6.301, 2.777, 5.004], [0.787, 9.807, 5.63], [5.335, 8.353, 8.213], [5.474, 5.394, 8.56], [4.658, 1.038, 6.663]]}}, "structure_relaxed_by_dft": {"cubic_cell_side_angstrom": 11.269, "positions_angstrom": {"Al": [[8.96, 9.917, 9.032], [4.84, 1.245, 0.621]], "Ge": [[2.39, 8.05, 7.385], [1.785, 3.968, 9.99]], "O": [[9.836, 7.078, 3.134], [11.102, 8.686, 4.923], [9.219, 4.339, 7.471], [6.753, 5.228, 7.611], [10.487, 1.322, 3.737], [5.24, 6.904, 8.993], [2.119, 9.899, 4.629], [9.913, 2.12, 6.192], [1.077, 10.992, 10.898], [1.004, 3.133, 3.092], [4.428, 5.481, 0.29], [3.062, 0.999, 0.595], [8.448, 6.104, 9.368], [4.805, 5.572, 2.765], [8.825, 8.606, 10.157], [1.517, 5.558, 10.577], [5.329, 0.483, 2.101], [5.53, 0.42, 7.815], [9.482, 9.67, 3.12], [7.666, 11.034, 9.242], [6.858, 5.638, 4.297], [4.48, 10.204, 3.912], [2.865, 0.919, 3.793], [10.36, 2.431, 1.411], [1.091, 1.155, 8.824], [0.06, 11.209, 5.77], [5.55, 1.383, 5.334], [10.852, 7.019, 9.51], [5.439, 9.195, 1.808], [2.493, 4.237, 5.895], [5.726, 4.382, 9.861], [2.194, 7.472, 8.988], [4.098, 6.222, 5.092], [7.385, 2.936, 6.195], [5.205, 3.03, 0.685], [9.144, 4.284, 4.812], [5.109, 3.884, 4.951], [5.458, 0.655, 10.435], [3.78, 2.283, 7.188], [1.753, 3.778, 8.285], [0.885, 2.942, 11.094], [9.506, 6.644, 0.504], [4.043, 8.503, 7.235], [3.011, 7.362, 1.771], [10.609, 10.557, 9.22], [10.412, 1.313, 10.508], [3.612, 11.181, 6.036], [1.199, 8.057, 0.019], [6.907, 10.491, 3.434], [3.447, 3.489, 10.353], [0.625, 8.545, 2.473], [6.595, 8.307, 7.213], [9.033, 9.352, 7.395], [5.441, 9.54, 9.269], [9.775, 3.803, 10.605], [1.862, 6.815, 6.284], [7.993, 8.715, 5.053], [8.574, 4.962, 2.321], [7.141, 3.083, 3.626], [4.13, 4.818, 7.846], [2.518, 4.74, 1.753], [11.212, 5.244, 1.942], [1.294, 9.36, 7.091], [8.681, 6.805, 6.772], [1.63, 5.653, 3.966], [0.941, 0.658, 1.891], [8.729, 0.018, 5.077], [2.447, 9.974, 1.367]], "P": [[0.199, 0.409, 9.696], [3.25, 10.986, 4.526], [5.542, 10.351, 2.686], [10.583, 2.742, 11.169], [4.723, 4.076, 10.982], [1.93, 0.073, 0.875]], "Si": [[10.569, 8.482, 3.402], [3.065, 3.712, 7.302], [9.375, 7.126, 10.228], [9.768, 5.987, 1.93], [7.948, 4.526, 3.731], [8.108, 8.323, 6.627], [8.944, 3.409, 6.187], [5.246, 5.373, 4.307], [3.661, 5.879, 1.701], [8.323, 5.643, 7.834], [1.084, 7.031, 10.05], [0.117, 1.903, 2.585], [2.54, 5.741, 5.31], [1.228, 4.689, 2.728], [8.269, 10.026, 4.166], [6.073, 11.064, 9.24], [10.11, 0.84, 5.234], [1.831, 8.424, 1.433], [6.296, 2.764, 5.001], [0.786, 9.787, 5.628], [5.341, 8.34, 8.21], [5.467, 5.379, 8.539], [4.649, 1.028, 6.653]]}}, "run_times": ["melt and quench on the learned potential PET-MAD-S 1.6 (with VASP's single points, to correct its pressure), 6 runs (98 to 102 atoms): 8,544 to 16,786 s each on 4 vCPUs (AMD EPYC).", "r²SCAN+rVV10 relaxation in VASP, 6 runs (98 to 102 atoms): 322 to 1,959 s each on 16 vCPUs (AMD EPYC, Intel Xeon).", "r²SCAN response to a field in VASP, 4 runs (98 to 102 atoms): 1,384 to 1,868 s each on 16 vCPUs (AMD EPYC).", "r²SCAN+rVV10 force constants in VASP, 4 runs (98 to 102 atoms): 959 to 1,209 s each on 16 vCPUs (AMD EPYC, Intel Xeon).", "r²SCAN+rVV10 elastic constants in VASP, 6 runs (98 to 102 atoms): 1,494 to 3,534 s each on 16 vCPUs (AMD EPYC, Intel Xeon).", "HSE06 levels in VASP, 4 runs (98 to 102 atoms): 138 to 234 s each on 16 vCPUs (AMD EPYC, Intel Xeon).", "r²SCAN optical spectrum in VASP, 4 runs (98 to 102 atoms): 390 to 1,462 s each on 16 vCPUs (AMD EPYC).", "r²SCAN response to a field in VASP (again, by damped steps, as the Born charges had missed their sum rule), 2 runs (99 to 102 atoms): 1,523 to 2,455 s each on 16 vCPUs (AMD EPYC, Intel Xeon)."]}